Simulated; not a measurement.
{"material": "amorphous Al₀.₆Ta₀.₄O₁.₃₈N₀.₃₅ on GaN", "family": "amorphous insulators on GaN and silicon carbide", "design": {"channel": "GaN", "host": "Al", "guest": "Ta", "share": 0.4, "nitrogen": 0.2}, "what": "one cell of amorphous Al₀.₆Ta₀.₄O₁.₃₈N₀.₃₅", "formula": "Al24Ta16N14O55", "method": "Quenched from the melt with the learned potential PET-MAD, which also gave the vibrations, and relaxed with its cell in r²SCAN (our DFT code). The gap with vibrations is from one snapshot, so its difference from the gap at rest is noisy. A gap is at Γ. It passes over one filled level for every 20 anions, and up to as many empty ones that are spread over fewer than ten atoms. The optical permittivity is from r²SCAN in VASP.", "check_against_measurements": {"summary": "Barriers for holes were compared with 18 photoemission values from three groups, mostly of simple oxides on GaN. A change of insulator within one group's values was 0.63 eV off, against 1.03 eV for predicting no change, but among the metal oxides alone it was hardly better than predicting no change. Barriers for electrons failed the same check (1.6 eV off, no better than no change), and oxynitrides, the interface's own dipole and the other properties are unchecked.", "properties": {"barrier for holes": {"bar": "missed, with an error in a change of 0.63 eV, where 0.5 was allowed and predicting no change gives 1.03", "least_change_taken_as_resolved": "0.65 eV"}}, "failed": {"barrier for electrons": "an error in a change of 1.63 eV, against a bar of 0.50 and 1.60 for predicting no change"}}, "known_limit": "Against 12 measured cases on GaN and SiC, ten of this method's conduction edges were within about 0.8 eV, as often high as low. MgO's was about 3 eV too low, and that of an oxide of Al and Ti 1.5 eV too high. So a change in the barrier for electrons between insulators was no better than predicting none.", "caveats": ["By our own rule, a cell is partly crystallised if its cations' strongest Bragg peak is over half a perfect crystal's. Glassy ones have 0.15 to 0.4 of it, and some lie between.", "The hybrid's gaps of these glasses can miss those of real films by about 2 eV either way. Silica's is 9.9 eV against a measured 8.9 (Afanas'ev and Stesmans, 2000), and MgO's barriers on GaN are 2.3 eV for holes and 0.1 for electrons, against a measured 1.2 and 2.8 (Supardan and colleagues, 2019)."], "quench_ps": 14.1, "partly_crystallised": false, "density_g_cm3": 5.535, "optical_permittivity_zz": 3.795, "gap_ev": {"r2scan": 2.907, "hse06": 3.798, "dielectric_dependent_pbe0": 4.67, "dielectric_dependent_pbe0_with_vibrations": 4.908}, "cations": {"Al": {"anions_around": 4.5, "median_bond_angstrom": 1.833}, "Ta": {"anions_around": 5.5, "median_bond_angstrom": 1.984}}, "largest_force_left_ev_angstrom": 0.039, "structure_from_learned_potential": {"lattice_angstrom": [[11.193, 0.0, 0.0], [0.0, 11.193, 0.0], [0.0, 0.0, 11.193]], "sites_fractional": [["Ta", 0.9077, 0.9122, 0.3222], ["O", 0.5229, 0.7819, 0.1953], ["N", 0.9666, 0.0478, 0.2186], ["Ta", 0.9378, 0.6575, 0.828], ["Al", 0.5554, 0.3317, 0.8101], ["Ta", 0.892, 0.1727, 0.3256], ["O", 0.9291, 0.2835, 0.4586], ["Al", 0.6002, 0.1347, 0.2128], ["Al", 0.2872, 0.2141, 0.8068], ["O", 0.0934, 0.1742, 0.5712], ["Al", 0.9194, 0.4026, 0.5685], ["N", 0.5166, 0.4959, 0.1509], ["O", 0.5581, 0.2823, 0.2335], ["Al", 0.6867, 0.7618, 0.5226], ["Al", 0.2223, 0.2452, 0.508], ["Al", 0.4641, 0.1822, 0.5753], ["Ta", 0.2266, 0.7619, 0.2776], ["O", 0.7564, 0.8809, 0.5939], ["Al", 0.4351, 0.1676, 0.0057], ["O", 0.9566, 0.8114, 0.1814], ["O", 0.8565, 0.1149, 0.9857], ["O", 0.7599, 0.4602, 0.0226], ["O", 0.7384, 0.6817, 0.395], ["Ta", 0.249, 0.7837, 0.6331], ["O", 0.2272, 0.9375, 0.2629], ["O", 0.2441, 0.4188, 0.0596], ["Al", 0.7216, 0.2788, 0.6544], ["O", 0.2992, 0.6372, 0.7401], ["O", 0.3624, 0.6266, 0.9796], ["N", 0.5535, 0.7329, 0.8336], ["N", 0.6719, 0.0022, 0.8066], ["O", 0.1506, 0.6468, 0.5759], ["O", 0.3242, 0.1974, 0.6474], ["O", 0.7111, 0.2977, 0.8208], ["Ta", 0.6675, 0.6058, 0.7698], ["O", 0.1034, 0.6795, 0.3431], ["O", 0.7585, 0.1419, 0.5921], ["N", 0.8271, 0.527, 0.7936], ["O", 0.9367, 0.7425, 0.9788], ["Al", 0.1142, 0.4344, 0.9591], ["O", 0.1269, 0.2228, 0.0731], ["O", 0.7216, 0.6755, 0.1567], ["N", 0.0921, 0.9645, 0.0014], ["Ta", 0.3606, 0.5379, 0.1263], ["Al", 0.8547, 0.3665, 0.8331], ["O", 0.9517, 0.0205, 0.6724], ["N", 0.7851, 0.4608, 0.2578], ["Ta", 0.1866, 0.4924, 0.6932], ["O", 0.3446, 0.6465, 0.2574], ["Al", 0.2315, 0.291, 0.1777], ["O", 0.4153, 0.872, 0.9873], ["O", 0.0861, 0.5667, 0.8611], ["Al", 0.6831, 0.0175, 0.6494], ["O", 0.6621, 0.635, 0.6068], ["O", 0.7523, 0.4009, 0.5502], ["Ta", 0.4401, 0.9068, 0.4988], ["N", 0.9083, 0.042, 0.4404], ["O", 0.7348, 0.1565, 0.2887], ["O", 0.2378, 0.3989, 0.5678], ["O", 0.3496, 0.1861, 0.1412], ["N", 0.2171, 0.2122, 0.3372], ["O", 0.1607, 0.1038, 0.7987], ["Al", 0.9206, 0.8806, 0.6057], ["O", 0.5605, 0.2712, 0.6625], ["O", 0.9504, 0.8011, 0.4679], ["O", 0.5751, 0.4967, 0.404], ["O", 0.7755, 0.7431, 0.822], ["O", 0.9709, 0.7572, 0.6987], ["Al", 0.056, 0.8168, 0.0585], ["Al", 0.8084, 0.7991, 0.109], ["Al", 0.7127, 0.0578, 0.9545], ["Ta", 0.8986, 0.4189, 0.1155], ["N", 0.4855, 0.0185, 0.2519], ["O", 0.0327, 0.508, 0.0986], ["Al", 0.6502, 0.7647, 0.2843], ["Ta", 0.4759, 0.3841, 0.3254], ["O", 0.2056, 0.3672, 0.8193], ["Al", 0.0238, 0.6586, 0.4765], ["O", 0.3348, 0.0887, 0.9147], ["Al", 0.9225, 0.1522, 0.5744], ["O", 0.5437, 0.0401, 0.5667], ["O", 0.9382, 0.2744, 0.1864], ["O", 0.0299, 0.4689, 0.6583], ["Al", 0.6754, 0.5267, 0.138], ["Ta", 0.389, 0.7446, 0.8654], ["O", 0.4424, 0.2742, 0.4475], ["Al", 0.6692, 0.8517, 0.8626], ["O", 0.3201, 0.4124, 0.2615], ["N", 0.7537, 0.8891, 0.2672], ["O", 0.1832, 0.7474, 0.1164], ["O", 0.558, 0.4861, 0.8025], ["O", 0.9175, 0.5403, 0.4757], ["O", 0.5686, 0.8137, 0.4318], ["O", 0.3004, 0.8043, 0.4511], ["Ta", 0.7472, 0.5107, 0.4126], ["O", 0.8919, 0.2926, 0.6892], ["O", 0.4332, 0.2769, 0.8874], ["O", 0.2465, 0.8496, 0.817], ["Al", 0.1063, 0.0523, 0.6661], ["Ta", 0.5319, 0.9176, 0.1015], ["Al", 0.2147, 0.9886, 0.8972], ["N", 0.6942, 0.89, 0.0241], ["N", 0.5821, 0.1044, 0.049], ["O", 0.344, 0.0477, 0.4612], ["Ta", 0.0078, 0.103, 0.0629], ["O", 0.1481, 0.9131, 0.6093], ["N", 0.4125, 0.8416, 0.6488], ["O", 0.9643, 0.3596, 0.9458], ["Ta", 0.3182, 0.0767, 0.2901]]}, "structure_after_r2scan": {"lattice_angstrom": [[11.347, -0.27, 0.099], [-0.27, 11.263, -0.261], [0.099, -0.261, 10.856]], "sites_fractional": [["Ta", 0.901, 0.9162, 0.3182], ["O", 0.5259, 0.775, 0.1826], ["N", 0.9623, 0.0519, 0.2092], ["Ta", 0.9368, 0.643, 0.8093], ["Al", 0.5456, 0.33, 0.8046], ["Ta", 0.8985, 0.1775, 0.3278], ["O", 0.9378, 0.2898, 0.4699], ["Al", 0.6088, 0.1419, 0.2114], ["Al", 0.2852, 0.2194, 0.8107], ["O", 0.0856, 0.172, 0.5852], ["Al", 0.9141, 0.4104, 0.5812], ["N", 0.5199, 0.4976, 0.1533], ["O", 0.5871, 0.2931, 0.2081], ["Al", 0.6706, 0.7537, 0.5166], ["Al", 0.2073, 0.2492, 0.5167], ["Al", 0.4547, 0.1735, 0.5603], ["Ta", 0.2208, 0.7679, 0.2768], ["O", 0.7429, 0.8779, 0.5851], ["Al", 0.4418, 0.1627, 0.0052], ["O", 0.9523, 0.8122, 0.1749], ["O", 0.8622, 0.1251, 0.9779], ["O", 0.769, 0.4266, 0.0226], ["O", 0.729, 0.6759, 0.3853], ["Ta", 0.2524, 0.787, 0.6378], ["O", 0.2422, 0.943, 0.2659], ["O", 0.2382, 0.4206, 0.0666], ["Al", 0.7176, 0.2778, 0.6563], ["O", 0.3042, 0.6356, 0.7379], ["O", 0.3672, 0.6254, 0.9818], ["N", 0.5591, 0.7309, 0.8332], ["N", 0.6755, 0.997, 0.8024], ["O", 0.1513, 0.6511, 0.5805], ["O", 0.3195, 0.2135, 0.643], ["O", 0.6947, 0.2948, 0.824], ["Ta", 0.6623, 0.6041, 0.7679], ["O", 0.0973, 0.6937, 0.3539], ["O", 0.7594, 0.1415, 0.5941], ["N", 0.8126, 0.5243, 0.8068], ["O", 0.9341, 0.7318, 0.9664], ["Al", 0.115, 0.4498, 0.9652], ["O", 0.139, 0.2085, 0.0726], ["O", 0.7226, 0.6652, 0.1367], ["N", 0.0844, 0.9551, 0.9897], ["Ta", 0.3643, 0.5366, 0.1301], ["Al", 0.8338, 0.3685, 0.864], ["O", 0.9448, 0.0137, 0.6755], ["N", 0.7874, 0.4656, 0.2577], ["Ta", 0.1789, 0.5046, 0.7024], ["O", 0.3333, 0.6511, 0.2574], ["Al", 0.2346, 0.2871, 0.1839], ["O", 0.4221, 0.8743, 0.9901], ["O", 0.0924, 0.5795, 0.8695], ["Al", 0.6789, 0.0174, 0.644], ["O", 0.6626, 0.6247, 0.5979], ["O", 0.7522, 0.3995, 0.5562], ["Ta", 0.4448, 0.9025, 0.4967], ["N", 0.9088, 0.0509, 0.4387], ["O", 0.7431, 0.163, 0.2874], ["O", 0.2099, 0.4035, 0.5689], ["O", 0.3625, 0.1945, 0.1496], ["N", 0.2179, 0.2093, 0.3451], ["O", 0.1605, 0.1062, 0.8072], ["Al", 0.8999, 0.8748, 0.6079], ["O", 0.5553, 0.2668, 0.6515], ["O", 0.9409, 0.8131, 0.4595], ["O", 0.5762, 0.4776, 0.4116], ["O", 0.7823, 0.7429, 0.8035], ["O", 0.9591, 0.7392, 0.6646], ["Al", 0.0534, 0.808, 0.0498], ["Al", 0.8097, 0.7941, 0.0962], ["Al", 0.7189, 0.0586, 0.9515], ["Ta", 0.9123, 0.4195, 0.1282], ["N", 0.4955, 0.0212, 0.255], ["O", 0.0372, 0.5233, 0.1104], ["Al", 0.6489, 0.7519, 0.2707], ["Ta", 0.4863, 0.3749, 0.308], ["O", 0.2018, 0.3798, 0.8216], ["Al", 0.014, 0.6773, 0.4964], ["O", 0.3392, 0.0838, 0.9111], ["Al", 0.9206, 0.1576, 0.5855], ["O", 0.5451, 0.039, 0.5635], ["O", 0.9689, 0.2932, 0.2072], ["O", 0.0119, 0.4993, 0.6792], ["Al", 0.6817, 0.5104, 0.1306], ["Ta", 0.3956, 0.7437, 0.8688], ["O", 0.4547, 0.244, 0.4135], ["Al", 0.68, 0.8499, 0.8545], ["O", 0.3279, 0.4116, 0.2659], ["N", 0.7493, 0.8833, 0.2643], ["O", 0.1786, 0.7524, 0.1112], ["O", 0.5525, 0.4834, 0.8025], ["O", 0.9116, 0.5483, 0.4834], ["O", 0.5591, 0.7992, 0.4233], ["O", 0.2966, 0.8111, 0.4535], ["Ta", 0.7476, 0.5118, 0.4203], ["O", 0.8846, 0.3005, 0.7026], ["O", 0.4264, 0.2785, 0.8922], ["O", 0.2523, 0.843, 0.8234], ["Al", 0.0974, 0.0488, 0.6728], ["Ta", 0.5441, 0.9179, 0.1044], ["Al", 0.2166, 0.9865, 0.8958], ["N", 0.7058, 0.8927, 0.0201], ["N", 0.5858, 0.1008, 0.0439], ["O", 0.3509, 0.0475, 0.4751], ["Ta", 0.0115, 0.0977, 0.0508], ["O", 0.1559, 0.9144, 0.6245], ["N", 0.4211, 0.837, 0.65], ["O", 0.9694, 0.3669, 0.9515], ["Ta", 0.3309, 0.0867, 0.3035]]}, "run_times": ["r²SCAN and HSE06 on the channel's crystal in our DFT code (4 atoms): 11 s on 16 vCPUs (Intel Xeon).", "melt, quench and vibrations of the glass with PET-MAD, 6 runs (109 atoms): 1,528 to 2,719 s each on 4 vCPUs (AMD EPYC).", "r²SCAN relaxation of the glass in our DFT code, 6 runs (109 atoms): 95 to 395 s each on 16 vCPUs (AMD EPYC).", "levels of the glass in our DFT code, once with HSE06 and twice with dielectric-dependent PBE0, 6 runs (109 atoms): 181 to 647 s each on 16 vCPUs (AMD EPYC, Intel Xeon).", "melt and quench of the insulator on the channel with PET-MAD, 10 runs (299 atoms): 1,351 to 4,237 s each on 16 vCPUs (AMD EPYC).", "r²SCAN relaxation of the stack in our DFT code, 10 runs (389 atoms): 424 to 868 s each on 16 vCPUs (AMD EPYC, Intel Xeon)."]}